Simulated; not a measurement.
{"formula": "Ir7Pt", "space_group": "Fm-3m", "property": "Bader charges", "method": {"name": "r²SCAN, with Bader's analysis of the density", "program": "our DFT code", "known_error": "In our tests on over 100 crystals, our DFT code's and VASP's mean charges of an element differed by 0.01 e in the median, and by about 0.3 e at most, in perchlorates, where our DFT code's match a calculation with all the electrons."}, "notes": ["A Bader charge is not an oxidation state: in a salt it's usually smaller, and in an alloy it also counts how the atoms share the space.", "Our own script averages the atoms' charges, and gives any maximum of the density on a bond between two like atoms of a non-metal or metalloid to those atoms.", "Electrons between the atoms, as in an electride, count as an atom's unless the density has a maximum there.", "The values leave out spin–orbit coupling."], "values": {"mean_charges_e": {"Ir": 0.02, "Pt": -0.11}, "mean_basin_volumes_Å3": {"Ir": 14.3, "Pt": 14.4}}, "structure": {"cell": {"a": 7.71}, "sites": [["Ir", "4a", 0, 0, 0], ["Ir", "24d", 0, 0.25, 0.25], ["Pt", "4b", 0.5, 0.5, 0.5]], "relaxed_in": "r²SCAN", "starting_structure": "a calculated one from the Alexandria database"}, "ground_state": {"method": "r²SCAN", "program": "our DFT code", "energy_above_hull_meV_per_atom": 53, "magnetic_order": "none"}, "run_times": {"this_property": ["Our DFT code, r²SCAN single point with Bader charges (8 atoms, 9×9×9 k-mesh): 12 s on 4 vCPUs (AMD EPYC)."]}}